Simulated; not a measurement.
{"formula": "YRhIn4", "space_group": "Cmcm", "property": "optical response and colour of a metal", "method": {"name": "r²SCAN", "program": "dft", "known_error": "In our tests on 21 metals, its reflectance near 633 nm missed the measured one by 4 percentage points in the median, but by 19 to 28 in copper, TiN and AuAl₂, and in an earlier test by 38 in VN."}, "notes": ["The spectrum is that of independent particles, without local fields or spin–orbit coupling. The free electrons' damping isn't calculated, but taken as 0.1 eV. The transitions between bands are smeared by 0.1 eV, and their lifetimes, which would smooth peaks and dips, are left out.", "A reflectance is a flat surface's at normal incidence, and the colour is that of its mirror reflection in daylight. They and ε are means over polarisations. The film is free-standing and has that mean ε, and the sunlight is AM1.5G. The sphere is far smaller than the wavelength, and a value for a range is a mean over photon energy.", "The lowest plasmon is taken as the first energy at which ε₁ rises through zero with an ε₂ under 2, or under 5 if that zero is sharp. The strongest peak of energy loss can lie far higher. Over 8 eV ε₁ often grazes zero, so the plasmon can be many eV wide, and another zero could have counted. Its energy hasn't been tested against measurement."], "structure": {"cell": {"a": 4.443, "b": 16.569, "c": 7.369}, "sites": [["Y", "4c", 0, 0.3718, 0.25], ["Rh", "4c", 0, 0.7257, 0.25], ["In", "4a", 0, 0, 0], ["In", "4c", 0, 0.5661, 0.25], ["In", "8f", 0, 0.1836, 0.0477]], "relaxed_in": "r²SCAN", "starting_structure": "a guess, made by putting other elements into a known structure and scaling its cell"}, "values": {"unscreened_plasma_energy_of_free_electrons_eV": 4.51, "least_unscreened_plasma_energy_over_polarisations_eV": 3.49, "polarisation_of_plasmon_and_onset": "along a", "lowest_plasmon_eV": 12.26, "interband_onset_eV": null, "reflectance_percent": {"450 nm": 57, "550 nm": 59, "633 nm": 59, "650 nm": 59}, "permittivity_at_633_nm": {"ε1": -2.5, "ε2": 24}, "interband_ε2": {"0.5 eV": 57, "0.75 eV": 40, "1 eV": 31, "1.25 eV": 31, "1.5 eV": 29, "2 eV": 23, "3 eV": 16, "5 eV": 7.8}, "plasmonic_quality_−ε1/ε2_at_633_nm": 0.11, "colour_CIELAB": {"L*": 81, "a*": 0, "b*": 2, "C*": 2}, "sunlight_absorbed_by_an_opaque_piece_percent": 38, "daylight_through_a_10_nm_film_percent": 20, "width_of_hyperbolic_range_eV": 0.0, "absorption_of_a_small_sphere_in_water_um2_per_um3": {"400 to 700 nm": 14, "700 to 1350 nm": 4.6}, "mean_interband_ε2_from_800_to_2500_nm": 36}, "ground_state": {"method": "r²SCAN", "program": "dft", "energy_above_hull_meV_per_atom": 41, "magnetic_order": "none"}, "notes_on_the_results": {"notes": ["The free electrons' plasma energy is 4.51 eV (5.4 along a, 3.5 along b and 4.5 along c). The plasmon is given for light polarised along a, where the crystal conducts best. With the transitions between bands, the lowest plasmon lies at 12.26 eV, where that polarisation's ε₁ rises through zero and ε₂, with the free electrons' part, is 0.53.", "For light polarised along a, the ε₂ of the transitions between bands is already over 1 at 0.3 eV, the lowest energy that is looked at, so no onset is given. A clear window, in which it stays under 1 just above the plasmon, is looked for only where the plasmon lies under 5 eV.", "At 633 nm, by axis, ε is −2.1 + 18i along a, 2.7 + 31i along b and −8.1 + 22i along c. Depending on the polarisation, it reflects 54% along a, 59% along b and 63% along c, a contrast of 9 points.", "The absorption of a small sphere of it in water has no strong, clear peak between 0.5 and 5 eV, but rises to 69 μm² per μm³ by 5 eV. The sphere's plasmon needs ε₁ near −3.5 and a small ε₂.", "From 0.95 eV to 2.07 eV, ε₁ is negative for one polarisation and positive for another. But to count as hyperbolic it has to be larger in size than ε₂ in both, and no such range is 0.05 eV wide. Within that stretch it comes nearest at 1.56 eV, where ε is −10 + 26i along a, 8.4 + 28i along b and −6.0 + 32i along c."]}, "run_times": {"this_property": ["r²SCAN single point with independent-particle optics (12 atoms, 240 k-points, 120-point k-mesh for the optics, 179 bands, k·p interpolation between the k-points): 3.1 min on 4 vCPUs (Intel Xeon)."]}}